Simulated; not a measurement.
{"formula": "Na4LiCuF8", "space_group": "Cmmm", "property": "band gap", "method": {"name": "HSE06, without phonons or spin–orbit coupling", "program": "dft", "known_error": "In our tests on 44 magnetic insulators of 3d metals, HSE06 missed the measured gap, mostly an edge of absorption, by 0.7 eV on average, and was usually too wide."}, "notes": ["Whether the gap is direct is judged in the zone of the magnetic cell, which is twice as large as the crystal's primitive cell and folds its bands.", "Excitations within a partly filled d shell can absorb light far below this gap.", "The remaining notes are on the crystal's structure and ground state.", "r²SCAN can choose the wrong magnetic order, or give one to a crystal that really has none."], "caution": "The crystal's structure or ground state is in some doubt; see the notes after the results.", "structure": {"cell": {"a": 6.522, "b": 8.953, "c": 6.294}, "sites": [["Na", "8m", 0.25, 0.25, 0.2401], ["Li", "2a", 0, 0, 0], ["Cu", "2d", 0, 0, 0.5], ["F", "4i", 0, 0.2137, 0], ["F", "4j", 0, 0.2129, 0.5], ["F", "8o", 0.1987, 0, 0.2806]], "relaxed_in": "r²SCAN", "starting_structure": "a calculated one, made by putting other elements into a structure from the Materials Project or the Crystallography Open Database and relaxing it with the learned potential PET-OMat"}, "values": {"band_gap_eV": 4.09, "gap_type": "indirect", "least_direct_gap_eV": 4.13}, "ground_state": {"method": "r²SCAN", "program": "dft", "energy_above_hull_meV_per_atom": 36, "band_gap_eV": 2.08, "magnetic_order": "antiferromagnetic", "kind_of_order_is_decided_in_this_method": false}, "notes_on_the_results": {"notes": ["The remaining notes are on the crystal's structure and ground state.", "The magnetic order is undecided, since the lowest states are too close to rank with confidence."]}, "run_times": {"this_property": ["HSE06 single point (28 atoms, 32 k-points, spin-polarised): 59 s on 16 vCPUs (Intel Xeon)."]}}